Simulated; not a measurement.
{"series": "Core levels of the products of the adsorption of the hydrogen halides on bare Pd(111)", "what_changes": "the halogen", "about": "These values are gathered from the members' own records, and the series may have further members that aren't given here. A pair of members is compared in the methods that have both. The methods disagree on it if two put it in opposite orders, each by more than any stated margin, and it's otherwise too close to tell if one is within that margin. Signs are counted likewise. A percentage is null where the mean size is within the margin. Agreement between methods doesn't show that they're right.", "quantities": [{"quantity": "shift of the named atom's line from the free molecule's, in eV", "methods_and_checks": ["Plane-wave PAW DFT in VASP 6.6.1, as the difference of total energies with and without a core hole, corrected on a surface for the hole's periodic images. Each functional takes the same structure, which r²SCAN+rVV10 in our DFT code relaxed, mostly from a learned potential's proposal. Each element's binding energies are tied to one measured line, so the functionals' agreement on their size shows little, and it's their changes between members that test them. The runs have a frozen core, and on our test molecules r²SCAN's 2p shifts of Al, Si, P and S were on average 6 to 7% larger than all-electron PySCF's, by up to 0.6 eV, and some metals' were off by as large a share or more. A small shift whose initial- and final-state parts nearly cancel can be off by a larger one. A member with unlike atoms of an element gives the sort that its note names. Unless the quantity names an element, that atom can be of another element from one member to the next, as the one that binds comes first. Outside metals each face has its own zero, its vacuum level, so a change of binding energy between faces includes that of their potentials, and spectra wouldn't show it as it stands. Members can differ in their site and coverage, and their own records have the known errors."], "members": [{"member": "HCl", "note": "2p3/2 of Cl, bonded to 3 Pd of the surface; counted from free HCl's Cl bonded to H", "r²SCAN": -4.17, "RPBE": -4.28, "PBEsol": -3.91}, {"member": "HBr", "note": "3d5/2 of Br, bonded to 3 Pd of the surface; counted from free HBr's Br bonded to H", "r²SCAN": -3.52, "RPBE": -3.59, "PBEsol": -3.28}], "agreement": {"margin": 0.1, "all methods": {"on_each_member's_sign": {"agree": 2, "disagree": 0}, "on_each_pair's_order": {"agree": 1, "disagree": 0}}, "RPBE against r²SCAN": {"on_each_member's_sign": {"agree": 2, "disagree": 0}, "on_each_pair's_order": {"agree": 1, "disagree": 0}, "mean_difference": -0.09, "mean_absolute_difference_as_percent_of_the_mean_size": 2.3, "mean_absolute_difference_in_changes_between_members_as_percent_of_their_mean_size": 6.2}, "PBEsol against r²SCAN": {"on_each_member's_sign": {"agree": 2, "disagree": 0}, "on_each_pair's_order": {"agree": 1, "disagree": 0}, "mean_difference": 0.25, "mean_absolute_difference_as_percent_of_the_mean_size": 6.5, "mean_absolute_difference_in_changes_between_members_as_percent_of_their_mean_size": 3.1}}}, {"quantity": "shift from the substrate's own line, of a surface atom that the species has changed, in eV", "methods_and_checks": ["Plane-wave PAW DFT in VASP 6.6.1, as the difference of total energies with and without a core hole, corrected on a surface for the hole's periodic images. Each functional takes the same structure, which r²SCAN+rVV10 in our DFT code relaxed, mostly from a learned potential's proposal. Each element's binding energies are tied to one measured line, so the functionals' agreement on their size shows little, and it's their changes between members that test them. The runs have a frozen core, and on our test molecules r²SCAN's 2p shifts of Al, Si, P and S were on average 6 to 7% larger than all-electron PySCF's, by up to 0.6 eV, and some metals' were off by as large a share or more. A small shift whose initial- and final-state parts nearly cancel can be off by a larger one. A member with unlike atoms of an element gives the sort that its note names. Unless the quantity names an element, that atom can be of another element from one member to the next, as the one that binds comes first. Outside metals each face has its own zero, its vacuum level, so a change of binding energy between faces includes that of their potentials, and spectra wouldn't show it as it stands. Members can differ in their site and coverage, and their own records have the known errors."], "members": [{"member": "HCl", "note": "3d5/2 of surface Pd bonded to 9 Pd, and to Cl of the species", "r²SCAN": -0.05, "RPBE": -0.07, "PBEsol": -0.07}, {"member": "HBr", "note": "3d5/2 of surface Pd bonded to 9 Pd, and to Br of the species", "r²SCAN": -0.01, "RPBE": -0.03, "PBEsol": -0.04}], "agreement": {"margin": 0.1, "all methods": {"on_each_member's_sign": {"agree": 0, "disagree": 0, "too_close_to_tell": 2}, "on_each_pair's_order": {"agree": 0, "disagree": 0, "too_close_to_tell": 1}}, "RPBE against r²SCAN": {"on_each_member's_sign": {"agree": 0, "disagree": 0, "too_close_to_tell": 2}, "on_each_pair's_order": {"agree": 0, "disagree": 0, "too_close_to_tell": 1}, "mean_difference": -0.02, "mean_absolute_difference_as_percent_of_the_mean_size": null, "mean_absolute_difference_in_changes_between_members_as_percent_of_their_mean_size": null}, "PBEsol against r²SCAN": {"on_each_member's_sign": {"agree": 0, "disagree": 0, "too_close_to_tell": 2}, "on_each_pair's_order": {"agree": 0, "disagree": 0, "too_close_to_tell": 1}, "mean_difference": -0.025, "mean_absolute_difference_as_percent_of_the_mean_size": null, "mean_absolute_difference_in_changes_between_members_as_percent_of_their_mean_size": null}}}]}